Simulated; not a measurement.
{"series": "dissociative adsorption, as the site's atoms change (reaction: GaCl₃(g) → GaCl₂* + Cl*; crystal: Si; face: (001)-2×1; cover of the other sites: H; site: neighbouring atoms of two dimers in one row)", "what_changes": "the site's atoms", "about": "These values are gathered from the members' own records, and the series may have further members that aren't given here. A pair of members is compared in the methods that have both. The methods disagree on it if two put it in opposite orders, each by more than any stated margin, and it's otherwise too close to tell if one is within that margin. Signs are counted likewise. A percentage is null where the mean size is within the margin. Agreement between methods doesn't show that they're right.", "quantities": [{"quantity": "the largest rise on the whole way from the reactants to the products, any desorption included, in eV", "methods_and_checks": ["Plane-wave PAW DFT on slabs in the DFT code, with no zero-point terms. A learned potential proposed the structures, r²SCAN+rVV10 converged them, and any other method is a single point on those. This sort of step missed our check against measurements. Against 3 measured activation energies of hydrides' and HCl's sticking on Si(001) and Ge(001), with zero-point terms added and the lowest of our mechanisms for each, r²SCAN+rVV10 was off by 0.33 eV on average (98% of their mean size), and too low in each. On the same structures the error was 0.26 eV (77%) in HSE06-D3(BJ), 0.21 eV (62%) in rev-vdW-DF2, 0.19 eV (57%) in RPBE. An apparent activation energy of sticking is only a rough measure of the saddle's energy from the gas. RPBE has no dispersion term, so can put a state that dispersion binds, as it does a large adsorbed molecule, far too high. The methods' agreement is therefore also counted without it."], "members": [{"member": "at neighbouring atoms of two dimers in one row (bare Ge and bare Ge)", "note": "No saddle was found, and the barrier is unknown."}, {"member": "at neighbouring atoms of two dimers in one row (bare Si and bare Ge)", "note": "No saddle was found. Its own record lists a doubt.", "r²SCAN+rVV10": 0.0}, {"member": "at neighbouring atoms of two dimers in one row (bare Si and bare Si)", "note": "No saddle was found.", "r²SCAN+rVV10": 0.0}]}, {"quantity": "the reaction energy, in eV", "methods_and_checks": ["Plane-wave PAW DFT on slabs in the DFT code, with no zero-point terms. A learned potential proposed the structures, r²SCAN+rVV10 converged them, and any other method is a single point on those. This sort of step missed our check against measurements. Against 3 measured activation energies of hydrides' and HCl's sticking on Si(001) and Ge(001), with zero-point terms added and the lowest of our mechanisms for each, r²SCAN+rVV10 was off by 0.33 eV on average (98% of their mean size), and too low in each. On the same structures the error was 0.26 eV (77%) in HSE06-D3(BJ), 0.21 eV (62%) in rev-vdW-DF2, 0.19 eV (57%) in RPBE. An apparent activation energy of sticking is only a rough measure of the saddle's energy from the gas. RPBE has no dispersion term, so can put a state that dispersion binds, as it does a large adsorbed molecule, far too high. The methods' agreement is therefore also counted without it."], "members": [{"member": "at neighbouring atoms of two dimers in one row (bare Ge and bare Ge)", "note": "Its value was withheld."}, {"member": "at neighbouring atoms of two dimers in one row (bare Si and bare Ge)", "note": "Its own record lists a doubt.", "r²SCAN+rVV10": -2.85, "HSE06-D3(BJ)": -3.05, "rev-vdW-DF2": -2.81, "RPBE": -2.08}, {"member": "at neighbouring atoms of two dimers in one row (bare Si and bare Si)", "r²SCAN+rVV10": -2.97, "HSE06-D3(BJ)": -3.16, "rev-vdW-DF2": -2.99, "RPBE": -2.26, "ωB97M-V": -3.35}], "agreement": {"margin": 0.03, "all methods but RPBE": {"on_each_member's_sign": {"agree": 2, "disagree": 0}, "on_each_pair's_order": {"agree": 1, "disagree": 0}}, "all methods": {"on_each_member's_sign": {"agree": 2, "disagree": 0}, "on_each_pair's_order": {"agree": 1, "disagree": 0}}, "HSE06-D3(BJ) against r²SCAN+rVV10": {"on_each_member's_sign": {"agree": 2, "disagree": 0}, "on_each_pair's_order": {"agree": 1, "disagree": 0}, "mean_difference": -0.195, "mean_absolute_difference_as_percent_of_the_mean_size": 6.7, "mean_absolute_difference_in_changes_between_members_as_percent_of_their_mean_size": 8.3}, "rev-vdW-DF2 against r²SCAN+rVV10": {"on_each_member's_sign": {"agree": 2, "disagree": 0}, "on_each_pair's_order": {"agree": 1, "disagree": 0}, "mean_difference": 0.01, "mean_absolute_difference_as_percent_of_the_mean_size": 1.0, "mean_absolute_difference_in_changes_between_members_as_percent_of_their_mean_size": 50.0}, "RPBE against r²SCAN+rVV10": {"on_each_member's_sign": {"agree": 2, "disagree": 0}, "on_each_pair's_order": {"agree": 1, "disagree": 0}, "mean_difference": 0.74, "mean_absolute_difference_as_percent_of_the_mean_size": 25.4, "mean_absolute_difference_in_changes_between_members_as_percent_of_their_mean_size": 50.0}}}]}